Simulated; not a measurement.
{"formula": "InBi", "space_group": "Immm", "property": "Bader charges", "method": {"name": "r²SCAN+rVV10, with Bader's analysis of the density", "program": "our DFT code", "known_error": "In our tests on over 100 crystals, our DFT code's and VASP's mean charges of an element differed by 0.01 e in the median, and by about 0.3 e at most, in perchlorates, where our DFT code's match a calculation with all the electrons."}, "notes": ["A Bader charge is not an oxidation state: in a salt it's usually smaller, and in an alloy it also counts how the atoms share the space.", "Our own script averages the atoms' charges, and gives any maximum of the density on a bond between two like atoms of a non-metal or metalloid to those atoms.", "Electrons between the atoms, as in an electride, count as an atom's unless the density has a maximum there.", "The values leave out spin–orbit coupling."], "caution": "The crystal's structure or ground state is in some doubt; see the notes after the results.", "structure": {"cell": {"a": 3.355, "b": 5.623, "c": 6.215}, "sites": [["In", "2a", 0, 0, 0], ["Bi", "2c", 0.5, 0.5, 0]], "relaxed_in": "r²SCAN+rVV10", "starting_structure": "a calculated one from the Alexandria database"}, "values": {"mean_charges_e": {"In": 0.25, "Bi": -0.25}, "mean_basin_volumes_Å3": {"In": 25.5, "Bi": 33.1}}, "ground_state": {"method": "r²SCAN+rVV10", "program": "our DFT code", "energy_above_hull_meV_per_atom": 35, "magnetic_order": "none"}, "notes_on_the_results": {"notes": ["The remaining notes are on the crystal's structure and ground state.", "The crystal's relaxation began in space group Pmmn with 4 atoms in the primitive cell, and ended within 0.03 Å of the higher symmetry of space group Immm.", "The crystal lies 35 meV per atom above another structure of this formula, one from the Materials Project in space group F-43m.", "Another structure of this formula, a measured one (COD 9008957) in space group P4/nmm, lies 22 meV per atom below the crystal."]}, "run_times": {"this_property": ["Our DFT code, r²SCAN+rVV10 single point with Bader charges (2 atoms, 3,600 k-points): 13 s on 4 vCPUs (AMD EPYC)."]}}